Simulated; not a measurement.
{"formula": "SiO2", "space_group": "P3_221", "property": "point defect", "of": {"defect": "interstitial Na"}, "method": {"name": "r²SCAN supercell at one k-point, searched from several starting structures in PBEsol, corrected for its size, and set against HSE06's band edges, with the energies of the states that are stable or nearly so from a larger supercell of 162 atoms", "program": "VASP 6.6.1, with our DFT code for the band edges and the permittivity, and pydefect 0.10.1 for the correction", "known_error": "This sort of defect wasn't checked systematically, but donors' levels deeper than 0.1 eV were 0.4 eV from measured ones on average, and anion vacancies' 0.6 eV; formation energies were 0.5 eV off for Schottky and Frenkel pairs, nearly all in halides, and a like calculation of neutral oxygen vacancies was 0.8 eV off; those tests had no larger supercell."}, "notes": ["Charges from +1 to −1 were calculated, in a supercell of 72 atoms whose images lie 9.8 Å apart. There, at one mean-value k-point, away from Γ, VASP relaxed nine defect structures with PBEsol, and then, with r²SCAN, the best at each charge that the defect held. A relaxation stops, often at its first step in the second functional, once it is predicted to gain under 4 meV more in the first or 8 meV in the second, and that gain is counted. One that runs out of steps may have up to 50 meV left. The size correction (after Kumagai and Oba) uses a static permittivity of 4.4 to 4.6 by axis.", "The remaining notes are on the crystal's structure and ground state.", "The gap in r²SCAN is typically 20 to 30% too narrow, by our tests."], "caution": "Some of these results are doubtful; see the notes after them.", "structure": {"cell": {"a": 4.923, "c": 5.418}, "sites": [["Si", "3a", 0.4693, 0, "2/3"], ["O", "6c", 0.1448, 0.7315, 0.5483]], "relaxed_in": "r²SCAN", "starting_structure": "a measured one from the Crystallography Open Database"}, "values": {"host_band_gap_eV": 7.78, "stable_charges": [1, 0], "further_charges_may_be_stable": true, "transition_levels": [{"charges": "+1/0", "above_valence_band_eV": 6.3, "below_conduction_band_eV": 1.48, "kind": "electron localised at the defect"}], "formation_energy_with_fermi_level_at_valence_band_top_eV": {"+1": -4.01, "0": 2.3}, "formation_energy_with_fermi_level_in_mid_gap_eV": -0.12, "growth_for_these_energies": {"favours_the_defect": "most", "chemical_potentials_from_elements_at_0_K_eV": {"Na": -0.95}, "in_equilibrium_with": ["elemental Si", "solid Na₂Si₂O₅ from the Materials Project"]}, "unpaired_electrons": {"+1": 0, "0": 1}, "capture_of_a_carrier": {"charge_before": 0, "captures": "hole", "zero_phonon_line_eV": 6.3, "relaxation_energy_eV": 3.3, "mean_phonon_energy_meV": 61, "huang_rhys_factor": 54.1, "classical_barrier_to_nonradiative_capture_eV": 0.68, "emission_peak_if_radiative_eV": 3.0, "emission_width_at_300_K_eV": 1.16}}, "ground_state": {"method": "r²SCAN", "program": "our DFT code", "energy_above_hull_meV_per_atom": 0, "magnetic_order": "none"}, "notes_on_the_results": {"notes": ["Aligned by the mean electrostatic potential, HSE06's valence-band top lies 0.88 eV below r²SCAN's, and its conduction-band bottom 0.30 eV above r²SCAN's, whose gap is 6.60 eV with the supercell's settings. Unless it is said below, a deep level stays put while those edges move, so its depth changes by that edge's shift.", "With r²SCAN, VASP also relaxed the states that are stable or nearly so in a larger supercell, of 162 atoms whose images lie 13.8 Å apart, and corrected them likewise. That changed their energies by +0.06 eV at +1 and −0.04 eV at 0 with the electron trapped. The results include those changes, while the structures, the relaxation that follows a capture and any other state's energy are the first cell's. Counting from the valence-band top, the first cell alone gave (+1/0) at 6.40 eV.", "At the level (+1/0) the electron is localised on and around one Si (one with 4 O neighbours). Its energy is taken from the orbital that it fills, in the distorted cell with that orbital empty, since r²SCAN would spread it out, and moves with the conduction-band bottom from r²SCAN to HSE06. It isn't known whether the defect can turn negative, since no starting structure put a second electron into the first one's distortion.", "At a charge of +1, it has 6 O at 2.18 to 2.46 Å. At a charge of 0 the defect has the localised electron. 41% of its orbital is on one Si, with 43% in all on two O nearby. The Si's 4 bonds to O, of 1.59 to 1.63 Å, lengthen by between 0.09 and 0.15 Å. At one O, the angle between its two bonds closes from 141° to 125°.", "From its element at 0 K, whatever else that would form, it costs 0.95 eV less.", "At a charge of 0 the defect can capture a hole from the valence-band top, which frees 6.30 eV. The atoms then move, by 6.0 amu^½ Å in mass-weighted distance, and give 3.30 eV to phonons, so the emission peaks at 3.00 eV. Of that relaxation, 0.36 eV is the correction for the cell's size, mostly for the ions' polarisation beyond it. The motion and its forces are only those within the cell. By the forces that set off that motion, the phonons' mean energy is 61 meV, and so the Huang–Rhys factor is 54. That makes the band 1.06 eV wide at half its height in the cold, and 1.16 eV at 300 K. The two states' parabolas cross 0.68 eV up, which is the classical barrier to capture without light. Any error in HSE06's gap passes into these energies. Stiff modes rule the phonons' mean energy, so the Huang–Rhys factor is a lower bound. The hole is taken from its band's edge, though by this method it first traps itself in this crystal, by 0.68 eV, which would lower the zero-phonon line by as much. In our tests in GaN, this method's emission peaks were 0.15 to 0.9 eV too low.", "O₂ is taken as no richer than at 1000 K and 1 bar, and all else is at 0 K. With the Fermi level less than 4.01 eV above the valence-band top its energy is below zero, so it would form until it had pushed the Fermi level back.", "Only the nearest neighbours are listed, so longer bonds may be left out. HSE06 often makes so wide a gap too narrow, by a few tenths of an eV or, in the widest, by over 2 eV, so levels may lie further from one edge or both than is given, and one just inside the true gap may be missed. The edges' error also passes into the formation energies of charged states, and of those with a shallow or localised carrier."]}, "run_times": {"this_property": ["Our DFT code, r²SCAN single point (9 atoms, 5×5×5 k-mesh): 3 s on 4 vCPUs (AMD EPYC).", "Our DFT code, HSE06 single point with band energies (9 atoms, 4×4×4 k-mesh, bands at 3 k-points): 11 s on 16 vCPUs (AMD EPYC).", "Our DFT code, r²SCAN single point with band energies (9 atoms, 180 k-points, bands at 4 k-points): 4 s on 4 vCPUs (AMD EPYC).", "Our DFT code, r²SCAN DFPT Γ-point phonons, permittivity and Born charges with their ground state (9 atoms, 5×5×5 k-mesh, 5×5×5 k-mesh for the density and further k-points of its own for the field's response): 11 s on 16 vCPUs (AMD EPYC).", "pydefect, finite-size charge corrections, 18 runs: 2 to 4 s each on 4 vCPUs (AMD EPYC), summing to 47 s.", "Its runs, timed or not, include those on the perfect crystal, and any on an element, but not those behind its hull of competing phases."]}}